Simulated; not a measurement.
{"formula": "Zn2SeS", "space_group": "P-4m2", "property": "point defect", "of": {"defect": "Se vacancy"}, "method": {"name": "r²SCAN supercell at one k-point, searched from several starting structures in PBEsol, corrected for its size, and set against HSE06's band edges", "program": "VASP 6.6.1, with our DFT code for the band edges and the permittivity, and pydefect 0.10.1 for the correction", "known_error": "Seven anion vacancies' levels were 0.6 eV from measured ones on average; formation energies were 0.5 eV off for Schottky and Frenkel pairs, nearly all in halides, and a like calculation of neutral oxygen vacancies was 0.8 eV off."}, "notes": ["The remaining notes are on the crystal's structure and ground state.", "The gap in r²SCAN is typically 20 to 30% too narrow, by our tests."], "caution": "Some of these results are doubtful; see the notes after them.", "values": {"host_band_gap_eV": 2.76, "stable_charges": [2, 0, -2], "further_charges_may_be_stable": true, "transition_levels": [{"charges": "+2/0", "above_valence_band_eV": 1.37, "below_conduction_band_eV": 1.39}, {"charges": "0/-2", "above_valence_band_eV": 2.35, "below_conduction_band_eV": 0.41}], "formation_energy_with_fermi_level_at_valence_band_top_eV": {"+2": -0.69, "+1": 1.04, "0": 2.05, "-1": 4.45, "-2": 6.76}, "formation_energy_with_fermi_level_in_mid_gap_eV": 2.05, "growth_for_these_energies": {"favours_the_defect": "most", "chemical_potentials_from_elements_at_0_K_eV": {"Se": -1.7}, "in_equilibrium_with": ["the phases into which the crystal would decompose, in its place", "elemental Zn", "solid ZnSe from the Materials Project"]}, "opposite_growth": {"chemical_potentials_from_elements_at_0_K_eV": {"Se": 0.0}, "in_equilibrium_with": ["the phases into which the crystal would decompose, in its place", "elemental Se"], "adds_to_formation_energy_eV": 1.7}, "capture_of_a_carrier": {"charge_before": 1, "captures": "hole", "zero_phonon_line_eV": 1.73, "relaxation_energy_eV": 1.19, "mean_phonon_energy_meV": 16, "huang_rhys_factor": 73.9, "classical_barrier_to_nonradiative_capture_eV": 0.06, "emission_peak_if_radiative_eV": null, "emission_width_at_300_K_eV": null}}, "structure": {"cell": {"a": 3.909, "c": 5.527}, "sites": [["Zn", "2g", 0, 0.5, 0.2629], ["Se", "1a", 0, 0, 0], ["S", "1c", 0.5, 0.5, 0.5]], "relaxed_in": "r²SCAN", "starting_structure": "a calculated one from the Materials Project"}, "ground_state": {"method": "r²SCAN", "program": "our DFT code", "energy_above_hull_meV_per_atom": 10, "magnetic_order": "none"}, "notes_on_the_results": {"notes": ["Charges from +2 to −2 were calculated, in a supercell of 48 atoms whose images lie 10.3 Å apart. There, at one mean-value k-point, away from Γ, VASP relaxed 13 defect structures with PBEsol, and then, with r²SCAN, the best at each charge that the defect held. A relaxation stops, often at its first step in the second functional, once it is predicted to gain under 4 meV more in the first or 8 meV in the second, and that gain is counted. One that runs out of steps may have up to 50 meV left. The size correction (after Kumagai and Oba) uses a static permittivity of 9.0.", "Aligned by the mean electrostatic potential, HSE06's valence-band top lies 0.38 eV below r²SCAN's, and its conduction-band bottom 0.21 eV above r²SCAN's, whose gap is 2.16 eV with the supercell's settings. Unless it is said below, a deep level stays put while those edges move, so its depth changes by that edge's shift.", "The level (+2/0) takes more than one electron at once (negative U), and there the charge +1 lies 0.36 eV higher. The level (0/−2) takes more than one electron at once, but there the charge −1 lies 0.05 eV higher, so near that a negative U isn't shown.", "At a charge of +2, its 4 nearest Zn (at first 2.44 Å away) move about 0.5 Å outwards. At a charge of 0, its 4 nearest Zn (at first 2.44 Å away) move by up to 0.4 Å outwards and 0.6 Å inwards. At a charge of −2, its 4 nearest Zn (at first 2.44 Å away) move about 0.5 Å inwards.", "These energies put the crystal 10 meV per atom above its competing phases of other formulas, which is within the functional's error, so it is taken as level with them, which narrows the chemical potentials' range or fixes them.", "At a charge of +1 the defect can capture a hole from the valence-band top, which frees 1.73 eV. The atoms then move, by 7.3 amu^½ Å in mass-weighted distance, and give 1.19 eV to phonons, so the emission peaks at 0.54 eV. Of that relaxation, 0.17 eV is the correction for the cell's size, mostly for the ions' polarisation beyond it. The motion and its forces are only those within the cell. By the forces that set off that motion, the phonons' mean energy is 16 meV, and so the Huang–Rhys factor is 74. That makes the band 0.33 eV wide at half its height in the cold, and 0.59 eV at 300 K. The two states' parabolas cross 0.06 eV up, which is the classical barrier to capture without light. Any error in HSE06's gap passes into these energies. This capture is at the level (+2/+1), 1.73 eV above the valence-band top and 1.02 eV below the conduction-band bottom. That isn't among the levels above, since the state at a charge of +1 misses being stable by 0.36 eV where it comes nearest. In that state, with one unpaired electron and 45% of the atoms' spin on two Zn, its 4 nearest Zn (at first 2.44 Å away) move by up to 0.4 Å outwards and 0.1 Å inwards. Stiff modes rule the phonons' mean energy, so the Huang–Rhys factor is a lower bound. By these energies so much of what the capture frees goes to phonons that it would hardly give light, so its peak and width are only for information. In our tests in GaN, this method's emission peaks were 0.15 to 0.9 eV too low.", "With the Fermi level less than 0.34 eV above the valence-band top its energy is below zero, so it would form until it had pushed the Fermi level back.", "HSE06 often makes so wide a gap too narrow, by a few tenths of an eV or, in the widest, by over 2 eV, so levels may lie further from one edge or both than is given, and one just inside the true gap may be missed. The edges' error also passes into the formation energies of charged states, and of those with a shallow or localised carrier."]}, "run_times": {"this_property": ["Our DFT code, r²SCAN single point (4 atoms, 96 k-points): 10 s on 4 vCPUs (AMD EPYC 7R43).", "Our DFT code, HSE06 single point (4 atoms, 108 k-points): 9 s on 16 vCPUs (Intel Xeon).", "Our DFT code, r²SCAN single point with band energies (4 atoms, 216 k-points, bands at 4 k-points): 4 s on 4 vCPUs (AMD EPYC 9R45).", "Our DFT code, r²SCAN DFPT Γ-point phonons, permittivity and Born charges with their ground state (4 atoms, 245 k-points, further k-points of its own for the field's response): 20 s on 4 vCPUs (AMD EPYC 9R45).", "pydefect, finite-size charge corrections, 16 runs: 1 to 3 s each on 4 vCPUs, summing to 30 s.", "Its runs, timed or not, include those on the perfect crystal, and any on an element, but not those behind its hull of competing phases."]}}